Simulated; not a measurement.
{"formula": "Bi5Al3Cl12", "space_group": "R-3c", "property": "dielectric response", "method": {"name": "r²SCAN perturbation theory for the field, and r²SCAN+rVV10 finite displacements for the vibrations, at 0 K", "program": "dft", "known_error": "In our tests of r²SCAN on salts of Pb or Bi, without spin–orbit coupling, the static permittivity was typically 17% from the measured one and up to 68% (12 crystals), and no electronic permittivity under 10 was compared with a measurement."}, "notes": ["The indices and the reflectance, at normal incidence, hold well below the gap and above the vibrations, and the polarisability is by Clausius and Mossotti's relation. A single permittivity is a mean over directions, and the single index and the reflectance follow from the mean electronic permittivity. The principal indices are listed lowest first, and the birefringence is their spread.", "Tensors have x along a and y in the plane of a and b, and a Born tensor is that of the atom at its site's listed position, with a row for each direction of the field. An element's sites are numbered in the structure's order.", "The listed frequencies are harmonic, at Γ and transverse, with each degenerate set given once. Stability away from Γ wasn't calculated.", "The remaining notes are on the crystal's structure and ground state.", "Without spin–orbit coupling, the gap in r²SCAN+rVV10 of a compound of Pb, Bi or Po can be far wider than the real one, as it is in PbTe and Bi₂Te₃.", "With spin–orbit coupling a gap in r²SCAN+rVV10 is usually too narrow, so it needn't be nearer the real one than the gap without."], "caution": "Some of these results are doubtful; see the notes after them.", "values": {"static_permittivity": 11.5, "electronic_permittivity": 4.09, "ionic_permittivity": 7.43, "refractive_index": 2.02, "principal_refractive_indices": [1.983, 1.983, 2.098], "birefringence": 0.115, "reflectance_below_the_gap": 0.114, "electronic_polarisability_Å3_per_formula_unit": 72.0, "static_permittivity_tensor": [[11.1, 0, 0], [0, 11.1, 0], [0, 0, 12.4]], "electronic_permittivity_tensor": [[3.93, 0, 0], [0, 3.93, 0], [0, 0, 4.4]], "born_charges_e": [{"site": "Bi1", "mean": 2.01, "tensor": [[1.21, 0.04, 0], [-0.04, 1.21, 0], [0, 0, 3.63]]}, {"site": "Bi2", "mean": 1.01, "tensor": [[2.24, 0, 0], [0, 1.03, -0.06], [0, -0.14, -0.24]]}, {"site": "Al", "mean": 2.7, "tensor": [[3.18, 0, 0], [0, 2.17, -0.56], [0, -0.93, 2.75]]}, {"site": "Cl1", "mean": -1.22, "tensor": [[-0.98, 0.31, -0.12], [0.39, -1.23, -0.42], [-0.27, -0.35, -1.44]]}, {"site": "Cl2", "mean": -1.31, "tensor": [[-1.49, -0.16, 0.22], [-0.57, -1.41, -0.35], [0.49, -0.59, -1.02]]}], "infrared_active_frequencies_cm-1": [19, 25, 37, 38, 49, 61, 67, 68, 71, 79, 86, 92, 99, 100, 112, 117, 136, 143, 160, 162, 181, 183, 187, 347, 462, 466, 491, 497, 504], "permittivity_that_each_adds": [0.01, 0.28, 1.7, 1.26, 1.93, 0.01, 0.03, 0.46, 0.2, 0.0, 0.12, 0.28, 0.06, 0.0, 0.02, 0.0, 0.17, 0.01, 0.07, 0.0, 0.23, 0.11, 0.08, 0.0, 0.15, 0.01, 0.1, 0.13, 0.03], "other_optical_frequencies_cm-1": [15, 21, 25, 28, 36, 41, 50, 50, 53, 54, 61, 64, 68, 72, 73, 77, 83, 88, 91, 91, 92, 99, 111, 112, 116, 124, 136, 142, 145, 146, 155, 158, 164, 169, 178, 181, 182, 183, 188, 346, 347, 348, 461, 473, 477, 484, 488, 502, 508], "highest_polar_longitudinal_frequency_cm-1": 520}, "structure": {"cell": {"a": 11.74, "c": 29.871}, "sites": [["Bi", "12c", 0, 0, 0.1711], ["Bi", "18e", 0.1606, 0, 0.25], ["Al", "18e", 0.5258, 0, 0.25], ["Cl", "36f", 0.0037, 0.4235, 0.1912], ["Cl", "36f", 0.0527, 0.216, 0.4103]], "relaxed_in": "r²SCAN+rVV10", "starting_structure": "a measured one from the Crystallography Open Database"}, "ground_state": {"method": "r²SCAN+rVV10", "program": "dft", "energy_above_hull_meV_per_atom": 16, "magnetic_order": "none"}, "notes_on_the_results": {"notes": ["Of the 7.43 that the ions add to the mean permittivity, 1.93 comes from the vibration at 49 cm⁻¹ (kinetic energy 75% Cl and 20% Bi), 1.70 from that at 37 cm⁻¹ (76% Cl, 14% Bi and 10% Al) and 1.26 from that at 38 cm⁻¹ (52% Cl, 37% Bi and 11% Al). The lowest vibration that adds 0.1 or more is at 25 cm⁻¹ (88% Bi and 11% Cl), and adds 0.28. The polar vibrations' mean frequency, weighted by what each adds and taken over inverse squares, is 45 cm⁻¹.", "The lowest optical vibration's kinetic energy is 92% Bi, and the highest one's 68% Al and 32% Cl.", "The lowest frequency is too near zero to tell whether the crystal would distort, since for such a vibration a real one under 20 cm⁻¹ can't be told from an imaginary one.", "The structure's symmetry forbids piezoelectricity.", "The remaining notes are on the crystal's structure and ground state.", "The ground state's band edges weren't searched for again with spin–orbit coupling, so its gap with that may be too wide."]}, "run_times": {"this_property": ["r²SCAN+rVV10 finite-difference Γ-point phonons with their ground state (40 atoms, 16 k-points): 7.7 min on 16 vCPUs (Intel Xeon).", "r²SCAN DFPT permittivity and Born charges with their ground state (40 atoms, 16 k-points, further k-points of its own for the field's response): 31 s on 16 vCPUs (Intel Xeon).", "Together these used 2.2 vCPU-hours."]}}